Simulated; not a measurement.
{"formula": "YCoF7", "space_group": "P2_1/c", "property": "electric field gradients and quadrupole couplings", "method": {"name": "r²SCAN+U (U = 2.3 eV on Co)", "program": "dft", "known_error": "In our tests on 74 crystals, none a known magnet or with a U, 83 quadrupole couplings lay typically 10% from the measured ones, but small ones can be far off, and in four salts with nearly degenerate d orbitals Fe's Mössbauer splittings were mostly 1.6 to 3 times too large."}, "notes": ["The gradients are for atoms at rest. Vzz is the tensor's principal value of largest size. A coupling is the size of eQVzz/h, for the isotope's tabulated quadrupole moment Q (Stone, IAEA, INDC(NDS)-0833, 2021). A site's number counts its element's sites in the structure's order.", "The gradients are those of the magnetic state, whose order, uneven filling of the orbitals or slight distortion can give a site a gradient or an asymmetry that the structure's symmetry forbids. Where it makes a site's atoms differ, the largest is given. An NQR line leaves out the hyperfine field of that order, which would split it.", "The remaining notes are on the crystal's structure and ground state.", "In our tests on five chlorides and bromides, the gap in r²SCAN with a U was up to 1.5 eV too narrow. We have tested no fluoride, whose gap may be several eV too narrow.", "r²SCAN+U can choose the wrong magnetic order, or give one to a crystal that really has none."], "caution": "The crystal's structure or ground state is in some doubt; see the notes after the results.", "structure": {"cell": {"a": 8.579, "b": 5.24, "c": 11.527, "beta": 117.95}, "sites": [["Y", "4e", 0.1903, 0.2364, 0.2641], ["Co", "4e", 0.2743, 0.7407, 0.0429], ["F", "4e", 0.0347, 0.6096, 0.7249], ["F", "4e", 0.041, 0.7402, 0.955], ["F", "4e", 0.2612, 0.5615, 0.1709], ["F", "4e", 0.2718, 0.0262, 0.1263], ["F", "4e", 0.2818, 0.0492, 0.4634], ["F", "4e", 0.2941, 0.5782, 0.4199], ["F", "4e", 0.4914, 0.2263, 0.3633]], "relaxed_in": "r²SCAN+U (U = 2.3 eV on Co)", "starting_structure": "a guess, made by putting other elements into another crystal's structure, and relaxing or resizing it with learned potentials"}, "values": {"sites": {"Y": {"Vzz_1e21_V_per_m2": -6.28, "asymmetry": 0.38}, "Co": {"Vzz_1e21_V_per_m2": 13.1, "asymmetry": 0.59, "Vzz_axis": "at 49° to its shortest bond (to F)", "isotope": "59Co", "quadrupole_coupling_size_MHz": 133, "highest_NQR_line_MHz": 27.4}, "F1": {"Vzz_1e21_V_per_m2": 5.36, "asymmetry": 0.54}, "F2": {"Vzz_1e21_V_per_m2": 19.8, "asymmetry": 0.14}, "F3": {"Vzz_1e21_V_per_m2": 19.1, "asymmetry": 0.14}, "F4": {"Vzz_1e21_V_per_m2": 19.8, "asymmetry": 0.15}, "F5": {"Vzz_1e21_V_per_m2": 19.1, "asymmetry": 0.04}, "F6": {"Vzz_1e21_V_per_m2": 20.5, "asymmetry": 0.08}, "F7": {"Vzz_1e21_V_per_m2": 19.7, "asymmetry": 0.21}}}, "ground_state": {"method": "r²SCAN+U", "program": "dft", "energy_above_hull_meV_per_atom": 0, "magnetic_order": "antiferromagnetic", "kind_of_order_is_decided_in_this_method": false}, "notes_on_the_results": {"notes": ["By Löwdin's projections, Co's d orbitals hold 6.79 electrons, and dxy + dx²−y² − (dxz + dyz)/2 − dz² is +0.41, with z along the axis of Vzz. These counts move charge from anions to cations, so they compare only between sites with like neighbours, and to about 0.03 electron. A positive imbalance makes Vzz more positive, but uneven p orbitals, which aren't counted, often outweigh it.", "The remaining notes are on the crystal's structure and ground state.", "The magnetic order is undecided, since the lowest states are too close to rank with confidence.", "The gap depends on the order: in r²SCAN+U and on the same k-points, another state, with a net moment of 0.5 μB per formula unit, has a gap that is 0.10 eV narrower.", "The electrons with a U may settle in several states, and this is the lowest that a search found in this cell."]}, "run_times": {"this_property": ["r²SCAN+U single point with electric field gradients (36 atoms, 96 k-points, spin-polarised): 3.8 min on 16 vCPUs (AMD EPYC).", "r²SCAN+U single point (36 atoms, 96 k-points, spin-polarised): 4.2 min on 16 vCPUs (AMD EPYC).", "Together these used 2.1 vCPU-hours."]}}